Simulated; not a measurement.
{"formula": "PbSn2As2", "space_group": "R-3m", "property": "optical response and colour of a metal", "method": {"name": "r²SCAN+rVV10", "program": "dft", "known_error": "In our tests on 21 metals, its reflectance near 633 nm missed the measured one by 4 percentage points in the median, but by 19 to 28 in copper, TiN and AuAl₂, and in an earlier test by 38 in VN."}, "notes": ["The spectrum is that of independent particles, without local fields or spin–orbit coupling. The free electrons' damping isn't calculated, but taken as 0.1 eV. The transitions between bands are smeared by 0.1 eV, and their lifetimes, which would smooth peaks and dips, are left out.", "A reflectance is a flat surface's at normal incidence, and the colour is that of its mirror reflection in daylight. They and ε are means over polarisations. The film is free-standing and has that mean ε, and the sunlight is AM1.5G. The sphere is far smaller than the wavelength, and a value for a range is a mean over photon energy.", "The lowest plasmon is taken as the first energy at which ε₁ rises through zero with an ε₂ under 2, or under 5 if that zero is sharp. The strongest peak of energy loss can lie far higher. Over 8 eV ε₁ often grazes zero, so the plasmon can be many eV wide, and another zero could have counted. Its energy hasn't been tested against measurement."], "structure": {"cell": {"a": 4.135, "c": 26.61}, "sites": [["Pb", "3a", 0, 0, 0], ["Sn", "6c", 0, 0, 0.2081], ["As", "6c", 0, 0, 0.4055]], "relaxed_in": "r²SCAN+rVV10", "starting_structure": "a calculated one from the Alexandria database"}, "values": {"unscreened_plasma_energy_of_free_electrons_eV": 4.49, "least_unscreened_plasma_energy_over_polarisations_eV": 4.15, "polarisation_of_plasmon_and_onset": "along c", "lowest_plasmon_eV": 15.19, "interband_onset_eV": null, "reflectance_percent": {"450 nm": 75, "550 nm": 75, "633 nm": 73, "650 nm": 72}, "permittivity_at_633_nm": {"ε1": -16, "ε2": 59}, "interband_ε2": {"0.5 eV": 26, "0.75 eV": 26, "1 eV": 36, "1.25 eV": 57, "1.5 eV": 71, "2 eV": 56, "3 eV": 15, "5 eV": 3.7}, "plasmonic_quality_−ε1/ε2_at_633_nm": 0.27, "colour_CIELAB": {"L*": 90, "a*": 0, "b*": 0, "C*": 0}, "sunlight_absorbed_by_an_opaque_piece_percent": 30, "daylight_through_a_10_nm_film_percent": 8, "width_of_hyperbolic_range_eV": 0.0, "absorption_of_a_small_sphere_in_water_um2_per_um3": {"400 to 700 nm": 6.9, "700 to 1350 nm": 2.0}, "mean_interband_ε2_from_800_to_2500_nm": 44}, "ground_state": {"method": "r²SCAN+rVV10", "program": "dft", "energy_above_hull_meV_per_atom": 0, "magnetic_order": "none"}, "notes_on_the_results": {"notes": ["The free electrons' plasma energy is 4.49 eV (4.1 across c and 5.1 along c). The plasmon is given for light polarised along c, where the crystal conducts best. That polarisation's ε₁ first rises through zero at 0.78 eV, but with an ε₂ of 27 that is too damped to count as a plasmon. The lowest zero that is sharp, or has little loss, is the plasmon at 15.19 eV.", "Up to 8 eV, the mean ε₂ of the transitions between bands has local peaks of 72 at 1.5 eV and 5.5 at 6.0 eV. For light polarised along c, the ε₂ of the transitions between bands is already over 1 at 0.3 eV, the lowest energy that is looked at, so no onset is given. A clear window, in which it stays under 1 just above the plasmon, is looked for only where the plasmon lies under 5 eV.", "The absorption of a small sphere of it in water has no strong, clear peak between 0.5 and 5 eV, but rises to 145 μm² per μm³ by 5 eV. The sphere's plasmon needs ε₁ near −3.5 and a small ε₂.", "From 1.55 eV to 1.87 eV, ε₁ is negative for one polarisation and positive for another, and that is the widest of several such stretches. But to count as hyperbolic it has to be larger in size than ε₂ in both, and no such range is 0.05 eV wide. Within that stretch it comes nearest at 1.70 eV, where ε is −8.7 + 62i across c and 8.8 + 62i along c."]}, "run_times": {"this_property": ["r²SCAN+rVV10 single point with independent-particle optics (5 atoms, 512 k-points, 74 bands, k·p interpolation between the k-points): 76 s on 4 vCPUs (Intel Xeon)."]}}